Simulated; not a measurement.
{"formula": "La3As2P", "space_group": "Immm", "property": "band gap", "method": {"name": "HSE06, without phonons or spin–orbit coupling", "program": "dft", "known_error": "In our tests HSE06 closed several narrow gaps, of up to 0.3 eV, and an optical one of 0.75 eV. A zero can also be false where the real crystal has a lower symmetry."}, "caution": "The crystal's structure or ground state is in some doubt; see the notes after the results.", "values": {"band_gap_eV": 0.0}, "structure": {"cell": {"a": 4.335, "b": 6.136, "c": 13.014}, "sites": [["La", "2a", 0, 0, 0], ["La", "4i", 0, 0, 0.3366], ["As", "4j", 0.5, 0, 0.1673], ["P", "2d", 0.5, 0, 0.5]], "relaxed_in": "r²SCAN+rVV10", "starting_structure": "a calculated one from the Alexandria database"}, "ground_state": {"method": "r²SCAN+rVV10", "program": "dft", "energy_above_hull_meV_per_atom": 3, "band_gap_eV": 0.0, "magnetic_order": "none"}, "notes_on_the_results": {"notes": ["The bands touch, cross or nearly do, so any gap is under 0.05 eV.", "The band edges aren't followed once the gap has closed, so how far the bands overlap or have crossed is unknown.", "The remaining notes are on the crystal's structure and ground state.", "The ground state's bands, in r²SCAN+rVV10, touch or overlap only slightly, and that functional can close a real gap."]}, "run_times": {"this_property": ["HSE06 single point (6 atoms, 72 k-points): 12 s on 16 vCPUs (AMD EPYC)."]}}